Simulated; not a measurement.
{"formula": "Ba8IrZn2", "space_group": "C2/m", "property": "magnetic moments under pressure", "method": {"name": "r²SCAN+rVV10, from cells of slightly less and more volume with the shape and atoms relaxed, at 0 K", "program": "dft", "known_error": "In our tests of r²SCAN on three strongly magnetic metals, the net moment's fall with pressure was within 12% of the measured one in two of them, but three times too small in YFe₂, and in 29 crystals whose d ln m/d ln V was 1 or more, another meta-GGA found no magnetic order in half, and typically differed by a factor of two in the rest."}, "notes": ["Its molecules, chains or layers are only weakly bound to one another, so the modulus, and any slope per GPa, is rough.", "The values leave out spin–orbit coupling.", "The remaining notes are on the crystal's structure and ground state.", "r²SCAN+rVV10 can give a metal moments that are too large, or that the real one lacks, and can choose the wrong order."], "caution": "The crystal's structure or ground state is in some doubt; see the notes after the results.", "values": {"log_moment_slope_with_log_volume": -0.36, "hydrostatic_bulk_modulus_GPa": 10.9}, "structure": {"cell": {"a": 15.277, "b": 8.43, "c": 8.503, "beta": 90.53}, "sites": [["Ba", "4i", 0.1917, 0, 0.1031], ["Ba", "4i", 0.2947, 0, 0.5948], ["Ba", "8j", 0.037, 0.2482, 0.7591], ["Ir", "2a", 0, 0, 0], ["Zn", "4i", 0.0869, 0, 0.4612]], "relaxed_in": "r²SCAN+rVV10", "starting_structure": "a calculated one from the Alexandria database"}, "ground_state": {"method": "r²SCAN+rVV10", "program": "dft", "energy_above_hull_meV_per_atom": 67, "magnetic_order": "ferromagnetic", "kind_of_order_is_decided_in_this_method": false}, "notes_on_the_results": {"notes": ["With 2% less and more volume (steps of 0.02 in ln V), and the shape and atoms relaxed, in the same magnetic order, the pressure changes by +0.23 and −0.21 GPa, which is a bulk modulus of 10.9 GPa. Each 1% of volume changes a by 0.28%, b by 0.42% and c by 0.30%, and the angles too.", "The integral of the spin density's size, which is 0.37 μB per atom, changes by +0.68% when squeezed and by −0.77% when stretched, so d ln m/d ln V is −0.36. The net moment changes by +0.011 and −0.010 μB per formula unit.", "The remaining notes are on the crystal's structure and ground state.", "The magnetic order is undecided, since a rougher run with opposed spins, which are slight within the atomic spheres, ended near or below parallel spins and wasn't followed up."]}, "run_times": {"this_property": ["r²SCAN+rVV10 relaxation in a fixed cell, 7 runs (11 atoms, 180 k-points, spin-polarised): from 56 s to 2.6 min (both of those: 1 step) on 16 vCPUs, summing to 13 min."]}}